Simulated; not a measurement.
{"formula": "Bi2O2(SeO4)", "space_group": "Ccce", "property": "Seebeck coefficient against doping and temperature", "of": {"carriers": "holes"}, "method": {"name": "Boltzmann equation at a constant relaxation time, on HSE06's bands with spin–orbit coupling, as our own script fitted them to its levels and r²SCAN's", "program": "The DFT code and BoltzTraP2 26.3.1"}, "notes": ["BoltzTraP2 interpolated the bands from 217 k-points that symmetry leaves distinct, and misses further points near the edges by about 1 meV.", "Each mass is that of one parabolic band with as many holes and the same conductivity or Seebeck coefficient.", "The values without an axis are for grains of all orientations side by side.", "While one sign of carrier conducts, the coefficient depends on how the relaxation time changes with energy, and not on its length. The second set of values has scattering in proportion to the density of states, which in doped crystals missed measurements by more, nearly always falling short, and sometimes had the wrong sign.", "Doping only moves the Fermi level in the static crystal's bands, which is crude at 10²¹ per cm³. Phonon drag and polarons are left out, and whether the crystal can be so doped or so heated isn't calculated.", "The remaining notes are on the crystal's structure and ground state.", "With spin–orbit coupling a gap in r²SCAN is usually too narrow, so it needn't be nearer the real one than the gap without."], "caution": "Some of these results are doubtful; see the notes after them.", "values": {"net_doping_per_cm3": [1e+18, 1e+19, 1e+20, 1e+21], "seebeck_coefficient_microvolt_per_K": {"300 K": [677, 479, 282, 97], "600 K": [749, 551, 353, 162], "900 K": [792, 593, 395, 200]}, "seebeck_coefficient_with_scattering_by_density_of_states_microvolt_per_K": {"300 K": [655, 457, 262, 63], "600 K": [708, 510, 311, 111], "900 K": [748, 549, 351, 154]}, "seebeck_coefficient_by_axis_microvolt_per_K": {"a": {"300 K": [657, 458, 263, 89], "600 K": [738, 540, 343, 156], "900 K": [786, 587, 390, 197]}, "b": {"300 K": [712, 514, 316, 119], "600 K": [776, 577, 379, 182], "900 K": [804, 606, 407, 208]}, "c": {"300 K": [690, 492, 292, 92], "600 K": [746, 548, 349, 154], "900 K": [789, 591, 393, 199]}}, "conductivity_over_relaxation_time_1e18_per_ohm_m_s": {"300 K": [0.014, 0.14, 1.4, 14], "600 K": [0.012, 0.12, 1.2, 11], "900 K": [0.0097, 0.097, 0.97, 8.8]}, "conductivity_over_relaxation_time_by_axis_1e18_per_ohm_m_s": {"a": {"300 K": [0.022, 0.22, 2.1, 18], "600 K": [0.016, 0.16, 1.6, 14], "900 K": [0.013, 0.13, 1.2, 11]}, "b": {"300 K": [0.0075, 0.075, 0.77, 9.7], "600 K": [0.0083, 0.083, 0.83, 8.4], "900 K": [0.0073, 0.073, 0.72, 6.9]}, "c": {"300 K": [0.014, 0.14, 1.4, 14], "600 K": [0.012, 0.12, 1.2, 11], "900 K": [0.0094, 0.094, 0.93, 8.4]}}, "fermi_level_below_the_valence_band_top_eV": {"300 K": [-0.15, -0.09, -0.02, 0.07], "600 K": [-0.34, -0.22, -0.1, 0.04], "900 K": [-0.56, -0.38, -0.2, -0.01]}, "conductivity_mass_in_electron_masses": {"300 K": [2.0, 2.0, 2.0, 2.0], "600 K": [2.3, 2.3, 2.3, 2.5], "900 K": [2.9, 2.9, 2.9, 3.2]}, "seebeck_mass_in_electron_masses": {"300 K": [4.1, 4.1, 4.1, 3.5], "600 K": [3.6, 3.6, 3.6, 3.4], "900 K": [3.4, 3.4, 3.3, 3.2]}, "highest_power_factor_over_relaxation_time_1e10_W_per_m_K2_s": {"300 K": 16, "600 K": 29, "900 K": 36}, "doping_at_that_power_factor_per_cm3": {"300 K": 4e+20, "600 K": 9e+20, "900 K": 1e+21}, "seebeck_coefficient_at_that_power_factor_microvolt_per_K": {"300 K": 161, "600 K": 174, "900 K": 200}, "gap_of_these_bands_eV": 3.0}, "structure": {"origin_choice": 2, "cell": {"a": 5.727, "b": 15.221, "c": 5.746}, "sites": [["Bi", "8f", 0, 0.5788, 0.25], ["Se", "4a", 0, 0.25, 0.25], ["O", "8h", 0.25, 0, 0.0116], ["O", "16i", 0.1569, 0.1803, 0.4063]], "relaxed_in": "r²SCAN", "starting_structure": "a guess, made by putting other elements into another crystal's structure, and relaxing or resizing it with learned potentials"}, "ground_state": {"method": "r²SCAN", "program": "dft", "energy_above_hull_meV_per_atom": 9, "magnetic_order": "none"}, "notes_on_the_results": {"notes": ["The bands are r²SCAN's, corrected by a fit to HSE06's own levels at 50 k-points. Near the edges the fit misses a point that is left out of it by about 14 meV, on average.", "The bands have a gap of 3.00 eV, against a gap of 2.26 eV in r²SCAN with spin–orbit coupling.", "Within 0.3 eV of their top, the valence bands have maxima at Γ (one valley), at a point near k = (0.54, 0.07, 0.44) (2 valleys, 0.13 eV lower), at a point near k = (0.43, 0.99, 0.5) (2 valleys, 0.14 eV lower) and at the zone-boundary point k = (0.5, 0.5, 0) (2 valleys, 0.21 eV lower). Here k is in the reciprocal axes of the conventional cell. Near the valence band's top the fit misses one of HSE06's own levels by 37 meV, so a valley there may be only the fit's, and the holes' masses and coefficients may be well off. Valleys with a barrier of under 15 meV between them count as one.", "The highest power factor is sought among the dopings of 10¹⁷ to 10²¹ per cm³ that give the coefficient the carriers' own sign, and leave the Fermi level within 0.5 eV of the gap. At 900 K it is still rising at one of those limits.", "The remaining notes are on the crystal's structure and ground state.", "Without spin–orbit coupling, a wide gap in r²SCAN of an oxide of Bi is typically within about 10% of the measured edge of absorption."], "on_the_method": {"known_error": "In our only tests with gaps over 1 eV in r²SCAN, on three oxides and TiCoSb, whose gaps reach 2.2 eV, it fell short of all 14 measured coefficients, typically by a third."}}, "run_times": {"this_property": ["r²SCAN+SOC single point with band energies, 7 runs (18 atoms, 36 k-points): from 16 s (bands at 8 k-points) to 36 s (bands at 57 k-points) on 16 vCPUs (AMD EPYC), summing to 2.9 min.", "Gaussian-process model of a hybrid's correction to the bands, 4 runs: 1 to 2 s each on 4 vCPUs (AMD EPYC), summing to 6 s.", "HSE06+SOC single point with band energies, 6 runs (18 atoms, 3×3×3 k-mesh, light settings): from 75 s (bands at 6 k-points) to 1.7 min (bands at 9 k-points) on 32 vCPUs (AMD EPYC), summing to 8.6 min.", "BoltzTraP2, band interpolation and Boltzmann transport (18 atoms, 10 bands, 217 irreducible k-points): 4 s on 4 vCPUs (AMD EPYC).", "BoltzTraP2, band interpolation and search for valleys (18 atoms, 10 bands, 217 irreducible k-points): 2 s on 4 vCPUs (AMD EPYC).", "Together these used 5.3 vCPU-hours."]}}